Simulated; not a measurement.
{"formula": "Pd4S", "space_group": "P-42_1c", "property": "core-level shift in X-ray photoemission", "of": {"line": "S 2p", "reference": "2H-TaS₂, in space group 194"}, "method": {"name": "r²SCAN without spin–orbit coupling, with a core electron lifted to the Fermi level on one atom in a supercell of 40 atoms, and the valence electrons relaxed (ΔSCF). Our own script subtracts the reference crystal's result", "program": "VASP 6.6.1", "known_error": "In our tests on 43 lines of metals it missed the measured shifts by 0.3 eV on average, and Pd's and Pt's in intermetallics were about 0.6 too high."}, "notes": ["A positive shift is a higher binding energy than the reference's. The initial-state part is from the level's depth in the ground state, and the screening part is positive where the hole is screened less well than in the reference. Satellites, vibrations and surfaces are left out.", "The level's depth is from the crystal's own cell, and the screening part from two runs of the supercell with the same settings, with the hole and without. There the hole's atom is a species of its own, and the others may have softer PAW files.", "The reference was calculated at its measured structure."], "structure": {"cell": {"a": 5.15, "c": 5.617}, "sites": [["Pd", "8e", 0.1488, 0.2676, 0.3421], ["S", "2a", 0, 0, 0]], "relaxed_in": "r²SCAN", "starting_structure": "a calculated one from the Materials Project"}, "values": {"binding_energy_from_the_fermi_level_eV": 163.38, "binding_energy_shift_eV": 2.57, "initial_state_part_eV": 2.94, "screening_part_eV": -0.38, "counted_from": "the Fermi level", "reference_counted_from": "the Fermi level"}, "ground_state": {"method": "r²SCAN", "program": "our DFT code", "energy_above_hull_meV_per_atom": 0, "magnetic_order": "none"}, "run_times": {"this_property": ["VASP, r²SCAN ground state with its core levels, 2 runs: 26 s (6 atoms, 900 k-points) and 61 s (10 atoms, 588 k-points) on 16 vCPUs (Intel Xeon).", "VASP, r²SCAN ΔSCF core-level binding energy from a ground state and a core-hole run, 2 runs: 4.1 min (40 atoms, 45 k-points) and 13 min (54 atoms, 48 k-points) on 16 vCPUs.", "Together these used 5.1 vCPU-hours.", "Its runs, timed or not, include those on its reference."]}}